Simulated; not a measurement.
{"formula": "Ta6CoRh5", "space_group": "Immm", "property": "magnetic ordering temperature, exchange couplings and magnons", "method": {"name": "r²SCAN linear response, with a classical Monte Carlo", "program": "The DFT code and UppASD 6.0.2"}, "notes": ["The spins are turned slightly, with all the electrons free to relax, and the energy is mapped on E = −Σ J e·e over pairs of unit vectors, so a positive J favours parallel spins.", "The Curie–Weiss temperature is much rougher than an ordering temperature, and can have the wrong sign where couplings compete.", "A coupling's neighbours are the number of such pairs that an atom of its first site has, on average.", "An element's sites are numbered as they come in the structure.", "The values leave out spin–orbit coupling.", "The remaining notes are on the crystal's structure and ground state.", "r²SCAN puts the magnetic metals Cr, Fe and Co too low in energy beside many of their compounds, so one that has been made can seem unstable, most of all where that element is among its competing phases.", "r²SCAN can give a metal moments that are too large, or that the real one lacks, and can choose the wrong order."], "caution": "Some of these results are doubtful; see the notes after them.", "structure": {"cell": {"a": 4.032, "b": 7.573, "c": 12.101}, "sites": [["Ta", "4g", 0, 0.2422, 0], ["Ta", "8l", 0, 0.2541, 0.3347], ["Co", "2b", 0, 0.5, 0.5], ["Rh", "2c", 0.5, 0.5, 0], ["Rh", "4i", 0, 0, 0.167], ["Rh", "4j", 0.5, 0, 0.3344]], "relaxed_in": "r²SCAN", "starting_structure": "a calculated one from the Alexandria database"}, "values": {"curie_temperature_K": 117, "mean_field_temperature_K": 173, "curie_weiss_temperature_K": 173, "model_keeps_the_order": true, "magnon_bandwidth_meV": 132, "mean_spins_by_hirshfeld_partitioning_μB": {"Co": 1.18}, "chief_couplings": [{"pair": "Co–Co", "distance_Å": 4.03, "neighbours": 2, "J_meV": 4.8}, {"pair": "Co–Co", "distance_Å": 7.42, "neighbours": 8, "J_meV": -0.6}, {"pair": "Co–Co", "distance_Å": 7.57, "neighbours": 2, "J_meV": 12.6}, {"pair": "Co–Co", "distance_Å": 8.06, "neighbours": 2, "J_meV": -0.8}, {"pair": "Co–Co", "distance_Å": 8.58, "neighbours": 4, "J_meV": 0.8}, {"pair": "Co–Co", "distance_Å": 9.36, "neighbours": 8, "J_meV": 0.6}, {"pair": "Co–Co", "distance_Å": 15.15, "neighbours": 2, "J_meV": 1.9}]}, "ground_state": {"method": "r²SCAN", "program": "dft", "energy_above_hull_meV_per_atom": 58, "magnetic_order": "ferromagnetic", "kind_of_order_is_decided_in_this_method": false}, "notes_on_the_results": {"notes": ["In this calculation it is a metal. The moments on Rh1 (0.17 μB) and Rh2 (0.13 μB) count as induced, and not as spins. Induced moments are by Hirshfeld's partitioning. The spins of Co are given the atoms' own moments, by Hirshfeld's partitioning, since the DFT code's figure for the moment that turns with each is much smaller, or of the other sign. The magnons depend on that choice, and are rough.", "All of one atom's couplings add up to: Co +44.8 meV. The model fades them out between 12 and 24 Å, and each sum is of the faded ones, though the chief couplings are given whole.", "In the model this order is stable against every small turn, so no spiral, canting or other order lies lower.", "Moments this small change their size as they turn, which the model leaves out, so the temperatures may be wrong by a factor of two or more.", "The magnons are from linear spin-wave theory without anisotropy, and the stiffness D of ħω = Dq² is 1250 meV Å², the geometric mean of three principal values that run from 480 to 5800. That is an exchange stiffness A of 1.3 pJ/m. The stiffness is for the crystal's own net moment, which is 0.42 times the sum of the model's spins. With the two so far apart, neither stiffness is given as a value. The higher magnons would be broadened by the electrons' spin flips. The model holds these small moments at a fixed size, so its magnons may be far off.", "The response is on a k-mesh of 576 points, with a smearing of 0.1 eV.", "A metal's distant couplings converge slowly. In our test on 142 metals of up to 16 atoms, by the force theorem, a k-mesh 1.5 times as fine, with the couplings faded out by 36 Å, changed the mean-field temperature by a median 1%. It changed those stiffnesses and magnon speeds that we would give as values by a median 3%, and one in ten by over 14%, and it reversed the order's stability against small turns in 9 of the metals.", "The remaining notes are on the crystal's structure and ground state.", "The magnetic order is undecided, since the lowest states are too close to rank with confidence."]}, "run_times": {"this_property": ["r²SCAN single point (12 atoms, 96 k-points, spin-polarised, light settings): 17 s on 4 vCPUs (AMD EPYC).", "r²SCAN single point with exchange couplings (12 atoms, 576 k-points, spin-polarised): 6.8 min on 16 vCPUs (Intel Xeon).", "UppASD, classical Heisenberg Monte Carlo temperature scan with the model's ground state and spin waves (1 spin and 155 couplings per cell, supercells of some thousands of spins): 2.8 min on 2 vCPUs (AMD EPYC).", "Together these used 1.9 vCPU-hours."]}}